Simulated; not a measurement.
{"material": "amorphous SiO₂/largely crystalline HfO₂ with an oxide layer of 75% Ga and 25% Eu", "family": "dipole layers between amorphous silica and largely crystalline hafnia", "design": {"dopant": "Eu", "codopant": "Ga", "share": 75}, "added_cations_1e14_per_cm2": {"Eu": 1.81, "Ga": 5.44}, "method": "Learned potentials made this structure. NEP89 quenched the two films, and PET-MAD relaxed them, and then, with every mass set to 25 u, melted the middle of the stack at 5000 K, held it at 3200 K for 4.5 ps, cooled it to 1400 K in 9 ps and then to 100 K, and relaxed it. r²SCAN in VASP at 420 eV (PAW, Γ point, dipole correction) then relaxed it for up to 12 steps, towards 0.12 eV/Å. Atoms tagged 0 stayed where the potentials put them, and those tagged 2 moved as one body. A threshold shift is the vacuum step of a blank, which is the same stack with a layer of HfO₂, less this stack's. The learned potential is poor for open 4f shells, so it melted Y in place of Eu, and only the DFT relaxation tells the two apart. There Eu is trivalent, with its 4f electrons held in the core, so their levels are left out of the gap. Our DFT code has no PAW file of Eu, Gd or Yb with 4f in the core, so VASP calculated these cells. The undoped ones are our DFT code's.", "check_against_measurements": "This method missed its check: for six elements, differences between mean shifts were 0.32 V off, where 0.25 was allowed and predicting no change gives 0.44. That supports a large change's direction, and not its size. The other quantities are unchecked. No measured shift was compared for Eu. No measured shift was compared for Ga.", "limits": "There is no silicon channel, gate metal or fixed charge, and the layer was put at the interface by hand. The potentials have no explicit long-range electrostatics. PET-MAD's energies favour large dipoles more than r²SCAN's do, so it probably exaggerates differences between layers. The slab's free faces can set its gap. The melt's height is fixed by an assumed volume for each oxide, which the added thickness mostly repeats.", "note": "This is one small glass. Its step scatters from glass to glass by 0.6 to 1.2 V, depending on the layer, so only the mean of many is a prediction. A state's shares are of its weight inside VASP's PAW spheres, and another division would give other shares.", "zero_of_the_shifts": "The blank only adds HfO₂ to HfO₂, which should shift nothing, yet its vacuum step lies 0.26 ± 0.05 V from that of the stack with no layer, for an unknown cause. So the zero of these shifts is unsure by about that much, and those from the blank were mostly more negative than the measured ones. This layer's mean shift is negative from the blank and positive from the stack with no layer, so the calculation doesn't show which way it moves a threshold.", "threshold_shift_of_all_cells_V": {"mean": -0.096, "standard_error": 0.076, "cells": 128, "mean_from_the_stack_with_no_layer": 0.169}, "r2SCAN": {"vacuum_step_hafnia_less_silica_eV": -1.552, "slab_gap_eV": 4.264, "highest_filled_state_shares": {"Si": 0.0, "O": 0.94, "Hf": 0.05, "Ga": 0.01, "Eu": 0.0}, "lowest_empty_state_shares": {"Si": 0.02, "O": 0.33, "Hf": 0.38, "Ga": 0.24, "Eu": 0.03}, "threshold_shift_V": -0.313, "largest_force_left_eV_per_angstrom": 0.14, "dopants": {"Eu": {"effective_coordination_number": 5.71, "oxygen_bond_angstrom": 2.359, "share_of_its_oxygens_on_Si": 0.36, "share_of_its_oxygens_on_Hf": 0.73}, "Ga": {"effective_coordination_number": 3.67, "oxygen_bond_angstrom": 1.84, "share_of_its_oxygens_on_Si": 0.57, "share_of_its_oxygens_on_Hf": 0.52}}, "Si_O_Si_bridges": 39, "oxygens_on_one_Si": 18, "O_O_bonds": 0}, "structure_from_the_learned_potentials": {"cell_angstrom": [10.5, 10.5, 29.0], "elements": "Si O O O O Si O Si O O O O O O O O Si O O O O Si Si O Si Si Si Si O O O O O O O O O Si O O O Si Si O O O Si O Si Si Si Si O O Si O O O O O O O Si Si O O Si Si O Si O O O O O O O Hf O O O O O O Hf Hf Hf Hf Hf Hf Hf O O Hf Hf Hf Hf Hf Hf Hf Hf Hf Hf O O O O O Hf O O O Hf O O Hf O O O O O O O O O O O O O Hf O O Hf O O O O O Hf O O O O O O O O O O O Ga Eu Ga O O Ga O Ga Ga O Ga Eu O O", "tags": "00000110011001011111111110001000100000011011111001110100100101001111111022111212111212111222212111111221221221112122111222122212221122221112211211111111111111111111", "positions_angstrom": [[9.438, 1.567, 7.434], [3.667, 6.087, 7.593], [10.252, 8.343, 5.813], [7.912, 2.169, 7.587], [0.241, 3.894, 8.715], [0.009, 8.013, 12.476], [9.145, 4.858, 15.52], [0.986, 3.529, 7.342], [6.335, 0.138, 7.348], [5.442, 0.24, 12.426], [7.229, 10.266, 10.76], [3.45, 8.221, 9.117], [4.907, 9.695, 5.456], [1.789, 2.422, 10.51], [9.073, 8.654, 8.313], [2.192, 2.324, 16.211], [2.352, 6.228, 13.525], [6.903, 2.813, 11.835], [0.484, 5.118, 10.968], [8.718, 1.964, 16.193], [4.847, 2.55, 13.859], [6.256, 6.889, 10.756], [7.786, 4.884, 14.65], [1.436, 7.257, 12.65], [9.951, 4.86, 9.759], [6.342, 1.71, 7.704], [2.511, 9.424, 8.527], [1.383, 8.343, 6.017], [0.139, 9.518, 13.048], [2.467, 2.821, 7.464], [5.47, 8.047, 7.397], [5.261, 2.635, 6.887], [8.278, 4.601, 13.124], [9.355, 0.16, 6.653], [1.267, 4.969, 6.668], [10.402, 2.577, 6.578], [9.43, 6.233, 9.053], [3.481, 10.419, 5.868], [10.253, 1.352, 8.828], [1.795, 10.382, 9.634], [5.289, 6.436, 9.558], [2.72, 5.62, 6.347], [5.294, 0.998, 13.85], [8.624, 4.174, 10.435], [5.872, 1.945, 9.224], [2.677, 4.843, 12.697], [5.224, 3.306, 15.287], [7.583, 8.795, 6.068], [6.082, 9.27, 6.533], [8.341, 0.973, 15.005], [6.482, 9.482, 11.961], [9.072, 7.697, 9.618], [2.229, 6.995, 5.583], [10.376, 0.885, 11.309], [9.071, 9.065, 6.724], [2.196, 9.582, 5.298], [5.197, 2.133, 16.398], [1.453, 8.596, 7.623], [3.56, 4.339, 5.68], [6.551, 5.511, 11.527], [3.37, 10.364, 7.509], [10.007, 8.059, 10.916], [4.518, 7.212, 8.406], [3.714, 2.834, 6.367], [7.496, 9.079, 13.133], [9.491, 7.266, 13.555], [0.05, 0.628, 12.893], [7.59, 4.262, 11.695], [1.348, 5.726, 14.81], [0.842, 1.169, 10.037], [8.855, 9.994, 15.598], [3.457, 1.497, 5.437], [0.271, 9.769, 21.675], [3.775, 1.995, 21.884], [3.282, 6.148, 17.674], [2.121, 8.531, 19.863], [3.658, 3.438, 18.223], [7.274, 0.523, 23.264], [5.465, 3.412, 20.099], [7.27, 9.768, 21.677], [1.978, 0.53, 19.763], [4.098, 0.271, 14.732], [8.858, 5.801, 19.329], [5.522, 6.93, 23.695], [7.229, 4.641, 19.62], [3.773, 0.521, 23.263], [9.145, 2.269, 18.122], [7.107, 9.756, 19.458], [5.07, 10.24, 16.533], [2.022, 8.36, 22.16], [9.023, 3.113, 22.18], [9.021, 4.487, 23.649], [2.024, 1.673, 23.699], [9.187, 7.464, 18.232], [5.523, 8.36, 22.16], [0.136, 10.121, 19.601], [2.052, 1.996, 18.367], [5.446, 2.1, 18.466], [7.811, 8.237, 14.875], [3.926, 4.901, 19.568], [3.848, 9.829, 19.521], [7.272, 5.779, 23.274], [3.772, 5.78, 23.274], [5.475, 8.629, 20.071], [9.022, 6.928, 23.695], [5.521, 9.734, 23.627], [0.171, 8.885, 17.999], [2.02, 4.487, 23.648], [5.523, 3.111, 22.18], [6.725, 0.799, 14.674], [0.286, 0.911, 17.822], [1.842, 3.239, 20.04], [0.272, 5.779, 23.273], [4.18, 8.841, 17.613], [3.77, 4.519, 21.695], [0.273, 0.523, 23.263], [7.46, 8.348, 18.042], [3.769, 0.803, 17.999], [9.105, 8.624, 20.034], [0.271, 4.521, 21.693], [5.522, 4.488, 23.648], [7.273, 4.521, 21.694], [1.581, 9.91, 15.628], [0.273, 1.998, 21.884], [9.025, 9.732, 23.628], [2.021, 6.929, 23.693], [6.543, 0.37, 17.727], [3.772, 7.243, 21.878], [0.271, 7.242, 21.876], [9.023, 8.358, 22.16], [9.158, 3.364, 19.993], [5.471, 0.661, 19.906], [2.024, 3.112, 22.18], [9.023, 1.672, 23.702], [7.272, 7.242, 21.877], [7.274, 1.997, 21.885], [8.829, 0.64, 19.359], [7.247, 3.175, 18.22], [0.338, 4.727, 19.588], [5.525, 1.672, 23.702], [2.023, 9.734, 23.628], [2.122, 5.783, 20.002], [7.006, 6.332, 14.892], [3.768, 9.768, 21.675], [6.758, 3.763, 15.127], [1.367, 1.388, 13.447], [3.587, 6.896, 14.29], [5.991, 8.705, 15.576], [7.573, 7.58, 10.161], [5.619, 8.14, 11.599], [10.14, 6.29, 15.036], [4.786, 6.85, 16.048], [6.68, 1.47, 10.705], [5.682, 5.754, 19.105], [9.201, 1.195, 13.649], [2.256, 0.955, 14.982], [0.409, 3.484, 17.944], [1.736, 3.938, 11.468], [0.052, 9.959, 16.488], [4.298, 4.575, 15.634], [2.038, 7.126, 18.678], [2.224, 4.486, 16.45], [9.354, 7.53, 16.149], [0.53, 6.219, 18.048]]}, "structure_after_r2SCAN": {"cell_angstrom": [10.5, 10.5, 29.0], "elements": "Si O O O O Si O Si O O O O O O O O Si O O O O Si Si O Si Si Si Si O O O O O O O O O Si O O O Si Si O O O Si O Si Si Si Si O O Si O O O O O O O Si Si O O Si Si O Si O O O O O O O Hf O O O O O O Hf Hf Hf Hf Hf Hf Hf O O Hf Hf Hf Hf Hf Hf Hf Hf Hf Hf O O O O O Hf O O O Hf O O Hf O O O O O O O O O O O O O Hf O O Hf O O O O O Hf O O O O O O O O O O O Ga Eu Ga O O Ga O Ga Ga O Ga Eu O O", "tags": "00000110011001011111111110001000100000011011111001110100100101001111111022111212111212111222212111111221221221112122111222122212221122221112211211111111111111111111", "positions_angstrom": [[9.438, 1.567, 7.434], [3.667, 6.087, 7.593], [10.252, 8.343, 5.813], [7.912, 2.169, 7.587], [0.241, 3.894, 8.715], [0.077, 7.836, 12.42], [9.204, 4.602, 15.515], [0.986, 3.529, 7.342], [6.335, 0.138, 7.348], [5.48, 0.086, 12.327], [7.269, 10.14, 10.695], [3.45, 8.221, 9.117], [4.907, 9.695, 5.456], [1.777, 2.36, 10.5], [9.073, 8.654, 8.313], [2.147, 1.82, 16.173], [2.435, 6.061, 13.513], [6.883, 2.707, 11.777], [0.5, 5.104, 10.96], [8.682, 1.628, 16.139], [4.875, 2.279, 13.847], [6.29, 6.787, 10.729], [7.813, 4.576, 14.684], [1.54, 7.16, 12.68], [9.948, 4.854, 9.758], [6.342, 1.71, 7.704], [2.511, 9.424, 8.527], [1.383, 8.343, 6.017], [0.088, 9.33, 13.029], [2.467, 2.821, 7.464], [5.47, 8.047, 7.397], [5.261, 2.635, 6.887], [8.267, 4.36, 13.141], [9.355, 0.16, 6.653], [1.267, 4.969, 6.668], [10.402, 2.577, 6.578], [9.43, 6.233, 9.053], [3.481, 10.419, 5.868], [10.253, 1.352, 8.828], [1.79, 10.353, 9.635], [5.349, 6.391, 9.492], [2.72, 5.62, 6.347], [5.29, 0.726, 13.801], [8.651, 4.13, 10.442], [5.848, 1.89, 9.224], [2.788, 4.752, 12.584], [5.236, 2.956, 15.311], [7.583, 8.795, 6.068], [6.082, 9.27, 6.533], [8.326, 0.655, 14.94], [6.519, 9.319, 11.872], [9.098, 7.693, 9.614], [2.229, 6.995, 5.583], [10.359, 0.769, 11.281], [9.071, 9.065, 6.724], [2.196, 9.582, 5.298], [5.202, 1.722, 16.363], [1.453, 8.596, 7.623], [3.56, 4.339, 5.68], [6.588, 5.422, 11.521], [3.37, 10.364, 7.509], [10.116, 7.993, 10.858], [4.518, 7.212, 8.406], [3.714, 2.834, 6.367], [7.501, 8.848, 13.05], [9.514, 7.006, 13.395], [0.013, 0.432, 12.846], [7.592, 4.14, 11.679], [1.364, 5.428, 14.673], [0.824, 1.12, 10.032], [8.824, 9.661, 15.489], [3.457, 1.497, 5.437], [0.216, 9.138, 21.549], [3.72, 1.364, 21.757], [3.252, 5.634, 17.7], [2.12, 7.911, 19.826], [3.574, 2.886, 18.204], [7.219, -0.108, 23.138], [5.417, 2.87, 20.006], [7.215, 9.138, 21.551], [1.938, -0.107, 19.599], [4.093, -0.067, 14.62], [8.815, 5.198, 19.17], [5.467, 6.299, 23.569], [7.194, 4.048, 19.513], [3.718, -0.11, 23.136], [9.091, 1.65, 18.069], [7.044, 9.151, 19.319], [5.032, 9.814, 16.414], [1.967, 7.729, 22.033], [8.968, 2.482, 22.053], [8.966, 3.856, 23.522], [1.969, 1.042, 23.573], [9.171, 6.879, 18.114], [5.468, 7.729, 22.033], [0.094, 9.521, 19.499], [1.978, 1.413, 18.247], [5.38, 1.561, 18.413], [7.807, 7.95, 14.753], [3.891, 4.37, 19.462], [3.804, 9.259, 19.405], [7.217, 5.148, 23.148], [3.717, 5.149, 23.147], [5.436, 8.024, 19.946], [8.967, 6.298, 23.568], [5.466, 9.103, 23.5], [0.247, 8.242, 17.968], [1.965, 3.856, 23.522], [5.469, 2.481, 22.054], [6.715, 0.492, 14.606], [0.198, 0.285, 17.727], [1.706, 2.577, 19.94], [0.217, 5.148, 23.146], [4.224, 8.356, 17.507], [3.716, 3.889, 21.568], [0.218, -0.108, 23.136], [7.453, 7.765, 17.859], [3.74, 0.278, 17.902], [9.07, 7.973, 19.89], [0.216, 3.89, 21.567], [5.467, 3.857, 23.522], [7.218, 3.89, 21.567], [1.59, 9.4, 15.562], [0.218, 1.367, 21.758], [8.97, 9.101, 23.501], [1.966, 6.298, 23.567], [6.505, -0.165, 17.639], [3.718, 6.612, 21.752], [0.216, 6.612, 21.75], [8.968, 7.728, 22.034], [9.093, 2.763, 19.902], [5.418, 0.06, 19.805], [1.969, 2.481, 22.053], [8.968, 1.041, 23.575], [7.217, 6.612, 21.75], [7.22, 1.366, 21.759], [8.766, 0.004, 19.293], [7.198, 2.553, 18.191], [0.265, 4.094, 19.486], [5.47, 1.041, 23.576], [1.969, 9.103, 23.502], [2.022, 5.139, 19.909], [7.088, 6.039, 14.924], [3.713, 9.137, 21.548], [6.76, 3.492, 15.202], [1.351, 1.111, 13.44], [3.642, 6.619, 14.39], [6.011, 8.375, 15.452], [7.63, 7.53, 10.24], [5.586, 8.019, 11.542], [10.159, 6.015, 14.855], [4.887, 6.437, 16.191], [6.631, 1.327, 10.698], [5.674, 5.151, 18.908], [9.159, 0.973, 13.593], [2.21, 0.477, 14.917], [0.315, 2.874, 17.861], [1.775, 3.912, 11.377], [0.012, 9.233, 16.356], [4.257, 4.169, 15.679], [1.915, 6.544, 18.624], [2.086, 4.047, 16.365], [9.504, 7.334, 16.005], [0.481, 5.588, 17.888]]}, "run_times": ["melt and quench of 2 cells with the learned potential PET-MAD, 64 runs (164 atoms): 3,142 to 5,667 s each on 4 vCPUs (AMD EPYC).", "r²SCAN relaxation in VASP, 128 runs (164 atoms): 1,102 to 7,473 s each on 16 vCPUs (AMD EPYC, Intel Xeon).", "HSE06 single point in VASP, 4 runs (164 atoms): 1,458 to 1,995 s each on 16 vCPUs (AMD EPYC, Intel Xeon)."]}